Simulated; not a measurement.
{"formula": "La2ZnTiO6", "space_group": "P2_1/c", "property": "electronic permittivity and Born charges", "method": {"name": "HSE06 perturbation theory, with the ions held, on the structure from r²SCAN", "program": "dft", "known_error": "In our tests of HSE06 on 19 crystals without moments, the electronic permittivity was typically 2% from the measured one, and at worst 35% too low."}, "notes": ["Those differ slightly, which adds to the error of any difference between the runs, and can by itself fail a check.", "The indices and the reflectance, at normal incidence, hold well below the gap and above the vibrations, and the polarisability is by Clausius and Mossotti's relation. A single permittivity is a mean over directions, and the single index and the reflectance follow from the mean electronic permittivity. The principal indices are listed lowest first, and the birefringence is their spread.", "Tensors have x along a and y in the plane of a and b, and a Born tensor is that of the atom at its site's listed position, with a row for each direction of the field. An element's sites are numbered in the structure's order.", "The structure's stability wasn't tested in HSE06.", "The remaining notes are on the crystal's structure and ground state.", "In a wide-gap oxide of Ti, V, Nb, Ta, Mo or W, the gap in r²SCAN is typically 0 to 15% below the measured edge of absorption, by our tests."], "caution": "Some of these results are doubtful; see the notes after them.", "values": {"electronic_permittivity": 4.72, "refractive_index": 2.17, "principal_refractive_indices": [2.16, 2.17, 2.189], "birefringence": 0.029, "reflectance_below_the_gap": 0.137, "electronic_polarisability_Å3_per_formula_unit": 16.3, "electronic_permittivity_tensor": [[4.78, 0, -0.03], [0, 4.71, 0], [-0.03, 0, 4.67]], "born_charges_e": [{"site": "La", "mean": 4.22, "tensor": [[4.4, -0.29, -0.16], [-0.16, 4.18, 0.02], [0.11, 0.17, 4.07]]}, {"site": "Zn", "mean": 2.72, "tensor": [[2.72, -0.13, 0.17], [0.05, 2.72, 0.05], [-0.1, 0.04, 2.72]]}, {"site": "Ti", "mean": 5.33, "tensor": [[5.39, 0, 0.12], [-0.29, 5.25, -0.2], [-0.34, 0.01, 5.35]]}, {"site": "O1", "mean": -2.76, "tensor": [[-2.64, -0.22, -0.42], [-0.21, -2.21, 0.15], [-0.42, 0.16, -3.42]]}, {"site": "O2", "mean": -2.73, "tensor": [[-3.18, 0.5, 0.2], [0.5, -2.69, -0.14], [0.26, -0.03, -2.33]]}, {"site": "O3", "mean": -2.75, "tensor": [[-2.64, -0.52, 0.23], [-0.54, -3.27, 0.39], [0.26, 0.38, -2.36]]}]}, "structure": {"cell": {"a": 5.568, "b": 5.629, "c": 9.651, "beta": 125.17}, "sites": [["La", "4e", 0.2572, 0.0387, 0.7492], ["Zn", "2a", 0, 0, 0], ["Ti", "2d", 0.5, 0, 0.5], ["O", "4e", 0.1773, 0.0205, 0.2588], ["O", "4e", 0.2628, 0.7023, 0.0421], ["O", "4e", 0.3433, 0.2192, 0.0446]], "relaxed_in": "r²SCAN", "starting_structure": "a measured one from the Crystallography Open Database"}, "ground_state": {"method": "r²SCAN", "program": "dft", "energy_above_hull_meV_per_atom": 0, "magnetic_order": "none"}, "notes_on_the_results": {"notes": ["The field's k-mesh was a little too coarse. So HSE06's response is corrected by two thirds of the change that r²SCAN shows from that mesh to a converged one, since HSE06's electronic permittivity changed by about that share in our tests. Uncorrected, the mean electronic permittivity is 4.67."]}, "run_times": {"this_property": ["HSE06 single point (20 atoms, 12 k-points): 14 s on 16 vCPUs (AMD EPYC).", "HSE06 DFPT permittivity and Born charges with their ground state (20 atoms, 12 k-points): 5.3 min on 16 vCPUs (AMD EPYC).", "r²SCAN DFPT permittivity and Born charges with their ground state (20 atoms, 12 k-points): 40 s on 16 vCPUs (AMD EPYC).", "r²SCAN DFPT permittivity and Born charges with their ground state (20 atoms, 36 k-points, further k-points of its own for the field's response): 18 s on 16 vCPUs (AMD EPYC).", "Together these used 1.7 vCPU-hours."]}}